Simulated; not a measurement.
{"formula": "NaLi2BP2O8", "space_group": "P-1", "property": "electric field gradients and quadrupole couplings", "method": {"name": "r²SCAN", "program": "dft", "known_error": "In our tests on 74 crystals, 83 quadrupole couplings of various elements lay typically 10% from the measured ones, and within 25% four times in five, though small ones can be far off."}, "notes": ["The gradients are for atoms at rest. Vzz is the tensor's principal value of largest size. A coupling is the size of eQVzz/h, for the isotope's tabulated quadrupole moment Q (Stone, IAEA, INDC(NDS)-0833, 2021). A site's number counts its element's sites in the structure's order.", "The remaining notes are on the crystal's structure and ground state.", "The gap in r²SCAN is typically 20 to 30% too narrow, by our tests."], "caution": "Some of these results are doubtful; see the notes after them.", "structure": {"cell": {"a": 5.422, "b": 7.381, "c": 7.983, "alpha": 76.73, "beta": 70.82, "gamma": 87.43}, "sites": [["Na", "2i", 0.2458, 0.1185, 0.2435], ["Li", "2i", 0.1905, 0.4984, 0.3575], ["Li", "2i", 0.3563, 0.4683, 0.9038], ["B", "2i", 0.2489, 0.0469, 0.7339], ["P", "2i", 0.1224, 0.7731, 0.0465], ["P", "2i", 0.3543, 0.7502, 0.5542], ["O", "2i", 0.0034, 0.8622, 0.2163], ["O", "2i", 0.0867, 0.2865, 0.0161], ["O", "2i", 0.1437, 0.6243, 0.555], ["O", "2i", 0.2243, 0.9348, 0.6074], ["O", "2i", 0.3001, 0.6213, 0.0961], ["O", "2i", 0.3032, 0.9322, 0.8935], ["O", "2i", 0.4672, 0.1827, 0.649], ["O", "2i", 0.487, 0.3347, 0.3243]], "relaxed_in": "r²SCAN", "starting_structure": "a measured one from the Crystallography Open Database"}, "values": {"sites": {"Na": {"Vzz_1e21_V_per_m2": -1.0, "asymmetry": 0.07, "isotope": "23Na", "quadrupole_coupling_size_MHz": 2.51, "highest_NQR_line_MHz": 1.26}, "Li1": {"Vzz_1e21_V_per_m2": -0.053, "asymmetry": 0.95, "isotope": "7Li", "quadrupole_coupling_size_MHz": 0.051, "highest_NQR_line_MHz": 0.029}, "Li2": {"Vzz_1e21_V_per_m2": -0.169, "asymmetry": 0.28, "isotope": "7Li", "quadrupole_coupling_size_MHz": 0.163, "highest_NQR_line_MHz": 0.083}, "B": {"Vzz_1e21_V_per_m2": 0.31, "asymmetry": 0.65, "Vzz_axis": "at 61° to its shortest bond (to O)", "isotope": "11B", "quadrupole_coupling_size_MHz": 0.3, "highest_NQR_line_MHz": 0.16}, "P1": {"Vzz_1e21_V_per_m2": -4.19, "asymmetry": 0.66}, "P2": {"Vzz_1e21_V_per_m2": -4.38, "asymmetry": 0.88}, "O1": {"Vzz_1e21_V_per_m2": 11.6, "asymmetry": 0.44, "isotope": "17O", "quadrupole_coupling_size_MHz": 7.19, "highest_NQR_line_MHz": 2.08}, "O2": {"Vzz_1e21_V_per_m2": 8.09, "asymmetry": 0.1, "isotope": "17O", "quadrupole_coupling_size_MHz": 5.01, "highest_NQR_line_MHz": 1.5}, "O3": {"Vzz_1e21_V_per_m2": 8.61, "asymmetry": 0.2, "isotope": "17O", "quadrupole_coupling_size_MHz": 5.33, "highest_NQR_line_MHz": 1.59}, "O4": {"Vzz_1e21_V_per_m2": 12.0, "asymmetry": 0.39, "isotope": "17O", "quadrupole_coupling_size_MHz": 7.43, "highest_NQR_line_MHz": 2.16}, "O5": {"Vzz_1e21_V_per_m2": 8.54, "asymmetry": 0.16, "isotope": "17O", "quadrupole_coupling_size_MHz": 5.29, "highest_NQR_line_MHz": 1.58}, "O6": {"Vzz_1e21_V_per_m2": 11.7, "asymmetry": 0.5, "isotope": "17O", "quadrupole_coupling_size_MHz": 7.25, "highest_NQR_line_MHz": 2.08}, "O7": {"Vzz_1e21_V_per_m2": 12.0, "asymmetry": 0.34, "isotope": "17O", "quadrupole_coupling_size_MHz": 7.4, "highest_NQR_line_MHz": 2.17}, "O8": {"Vzz_1e21_V_per_m2": 8.37, "asymmetry": 0.1, "isotope": "17O", "quadrupole_coupling_size_MHz": 5.18, "highest_NQR_line_MHz": 1.55}}}, "ground_state": {"method": "r²SCAN", "program": "dft", "energy_above_hull_meV_per_atom": 0, "magnetic_order": "none"}, "notes_on_the_results": {"notes": ["By Löwdin's projections, B's p orbital along the axis of Vzz holds 0.57 electrons, and the two across it 0.59 each on average. These counts move charge from anions to cations, so they compare only between sites with like neighbours, and to about 0.03 electron. In our tests an imbalance of under 0.2 electron followed the gradient poorly.", "Where the asymmetry is near 1, Vzz's sign and axis say little."]}, "run_times": {"this_property": ["r²SCAN single point with electric field gradients (28 atoms, 144 k-points): 12 s on 16 vCPUs (AMD EPYC).", "r²SCAN single point (28 atoms, 144 k-points): 18 s on 16 vCPUs (AMD EPYC).", "Together these used 8.0 vCPU-minutes."]}}